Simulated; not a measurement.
{"formula": "SrRuIrP2", "space_group": "I-4m2", "property": "Mössbauer parameters", "of": {"nucleus": "193Ir"}, "method": {"name": "r²SCAN", "program": "dft", "known_error": "These runs use's own PAW data, which differ from the ground state's."}, "notes": ["Spin–orbit coupling is left out, which can move the gradients at and beside Ir. In our tests it moved some heavy elements' by next to nothing, and Bi's in Bi₂Se₃ by over half."], "values": {"sites": {"Ir": {"isomer_shift_mm_per_s": -0.28, "quadrupole_splitting_mm_per_s": 2.3, "Vzz_1e21_V_per_m2": 14.9, "asymmetry": 0, "Vzz_axis": "along c"}}}, "structure": {"cell": {"a": 3.987, "c": 11.756}, "sites": [["Sr", "2a", 0, 0, 0], ["Ru", "2c", 0, 0.5, 0.25], ["Ir", "2d", 0, 0.5, 0.75], ["P", "4e", 0, 0, 0.3528]], "relaxed_in": "r²SCAN", "starting_structure": "a calculated one from the Alexandria database"}, "ground_state": {"method": "r²SCAN", "program": "dft", "energy_above_hull_meV_per_atom": 17, "magnetic_order": "none"}, "notes_on_the_results": {"notes": ["The parameters are for atoms at rest. Velocities are for the γ ray of 73 keV. The splitting has the sign of eQVzz, for the ground level's tabulated quadrupole moment Q of +751 mb (Stone, IAEA, INDC(NDS)-0833, 2021).", "By Löwdin's projections in the DFT code, Ir's d orbitals hold 8.07 electrons, and dxy + dx²−y² − (dxz + dyz)/2 − dz² is −0.20, with z along the axis of Vzz. These counts move charge from anions to cations, so they compare only between sites with like neighbours, and to about 0.03 electron. A positive imbalance makes Vzz more positive, but uneven p orbitals, which aren't counted, often outweigh it.", "The isomer shift is against Ir metal, from the density at the nucleus by a straight line that is fitted to the measured shifts of 7 sites. So few sites make the known error itself unsure, and five of them are complex ions, which we calculated in salts of our own choice."]}, "run_times": {"this_property": ["r²SCAN single point with electric field gradients (5 atoms, 4,608 k-points): 58 s on 4 vCPUs (Intel Xeon).", "r²SCAN single point with electric field gradients on a coarser k-mesh as a check (5 atoms, 2,048 k-points): 33 s on 4 vCPUs (Intel Xeon).", "r²SCAN single point (5 atoms, 972 k-points): 16 s on 4 vCPUs (AMD EPYC).", "Together these used 7.1 vCPU-minutes."]}}